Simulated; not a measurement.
{"formula": "Au", "space_group": "Im-3m", "property": "electron–phonon coupling and superconductivity", "method": {"name": "An attempt at harmonic phonons and their coupling to the electrons by linear response in r²SCAN, without spin–orbit coupling", "program": "dft", "known_error": "In our tests, several metals that have been made had an imaginary phonon in PBEsol, and of the 48 that didn't, three had one in r²SCAN."}, "caution": "The crystal's structure or ground state is in some doubt; see the notes after the results.", "values": {"electron_phonon_coupling_lambda": null, "superconducting_temperature_K": null}, "structure": {"cell": {"a": 3.278}, "sites": [["Au", "2a", 0, 0, 0]], "relaxed_in": "r²SCAN", "starting_structure": "a calculated one from the Materials Cloud three-dimensional crystals database, as copied in the data set Massive Atomic Diversity"}, "ground_state": {"method": "r²SCAN", "program": "dft", "energy_above_hull_meV_per_atom": 20, "magnetic_order": "none"}, "notes_on_the_results": {"notes": ["No value is given. In r²SCAN it has an imaginary harmonic phonon, of 1.3i meV at q = (0.2, 0.2, 0) in the reciprocal axes of the cell that is given, which is small enough to be an error of the meshes or the functional. In that phonon, Au has 100% of the atoms' mean square displacement. Of the mean square motion between Au and its nearest neighbours (Au), nearly all is across the bonds. There were 2 runs, in which the phonons' mesh, the k-points and the Fermi surface's mesh stood for supercells of the following widths. At 14, 43 and 119 Å, a calculated phonon was imaginary, at 1.8i meV. At 14, 57 and 119 Å, a calculated phonon was imaginary, at 1.3i meV. Spin–orbit coupling is left out, which may matter with Au.", "The remaining notes are on the crystal's structure and ground state.", "Another structure of this formula, one from the Materials Project in space group Fm-3m, lies 20 meV per atom below the crystal."]}, "run_times": {"this_property": ["r²SCAN single point (1 atom, 8×8×8 k-mesh): 4 s on 4 vCPUs (AMD EPYC).", "r²SCAN relaxation, 2 runs (1 atom): 7 s (18×18×18 k-mesh, 5 steps) and 8 s (23×23×23 k-mesh, 6 steps) on 4 vCPUs (AMD EPYC).", "r²SCAN DFPT electron–phonon coupling with its ground state, Boltzmann resistivity and Eliashberg equations, stopped early after an imaginary phonon, 2 runs (1 atom, 5×5×5 q-mesh): 3.9 min (15×15×15 k-mesh) and 10 min (20×20×20 k-mesh) on 16 vCPUs (AMD EPYC).", "Together these used 3.9 vCPU-hours."]}}